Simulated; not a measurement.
{"formula": "FeAl", "space_group": "R-3m", "property": "orbital make-up of the electronic states", "method": {"name": "r²SCAN, with Löwdin's projections of the states", "program": "our DFT code", "known_error": "In our tests on 61 crystals, our DFT code and VASP agreed within 0.05 eV on a centre and 1 point on a share nine times in ten, but another choice of orbitals often changes a share by 10 to 60% of itself, and typically moves a centre by 0.1 eV, or by 0.3 for an early metal's d and 0.7 for a metal's p."}, "notes": ["Our DFT code projects the states on free atoms' orbitals, made orthogonal by Löwdin's method, and our own script averages over energy, so counts and shares are approximate.", "A shell's centre is the mean energy of the middle 80% of its filled states, over all its element's atoms, and its marks are the means around their 10% and 90% points. Its count includes its share of the bonds, so a formally empty shell has one too.", "Energies are from the Fermi level, and states are counted down to −12 eV, or −17 for Al 3p. A shell may have gaps between its marks, so its centre is a mean and needn't be a level. Weight in a distant band can pull a mark far out, and the centre too.", "Densities of states are of both spins, and are converged to about 5%, except beside narrow peaks and in dips. Those at the Fermi level are averaged over about 0.1 eV, so beside a steep edge they take in its tail.", "The rest of the states lies in shells that aren't named, such as most elements' outer s, or in no orbital, as between the atoms. Most metals' empty p shells aren't projected on, so their neighbours' counts and shares take in part of that weight.", "The remaining notes are on the crystal's structure and ground state.", "r²SCAN puts the magnetic metals Cr, Fe and Co too low in energy beside many of their compounds, so one that has been made can seem unstable, most of all where that element is among its competing phases.", "r²SCAN can give a metal moments that are too large, or that the real one lacks, and can choose the wrong order."], "caution": "The crystal's structure or ground state is in some doubt; see the notes after the results.", "values": {"filled_shells": {"Fe 3d": {"electrons_per_atom": 6.8, "centre_eV": -2.72, "lower_mark_eV": -4.7, "upper_mark_eV": -0.9}, "Al 3p": {"electrons_per_atom": 2.4, "centre_eV": -4.02, "lower_mark_eV": -8.0, "upper_mark_eV": -1.0}}, "states_at_the_fermi_level_per_eV_per_atom": 0.57, "mean_states_per_eV_per_atom_in_ranges_from_the_fermi_level": {"−1.5 to 0 eV": 0.59, "−0.3 to 0 eV": 0.47, "0 to 0.3 eV": 0.55, "0 to 1.5 eV": 0.64}, "shares_at_the_fermi_level_percent": {"Fe 3d": 77, "Al 3p": 14, "the rest": 8}, "states_at_the_fermi_level_per_eV_per_atom_of_its_element": {"Fe 3d": 0.88, "Al 3p": 0.16}}, "structure": {"cell": {"a": 12.474, "c": 7.613}, "sites": [["Fe", "3a", 0, 0, 0], ["Fe", "18h", 0.0732, 0.9268, 0.2514], ["Fe", "18h", 0.1148, 0.8852, 0.5761], ["Al", "3b", 0, 0, 0.5], ["Al", "18f", 0.3844, 0, 0], ["Al", "18h", 0.1162, 0.8838, 0.9233]], "relaxed_in": "r²SCAN", "starting_structure": "a guess, made by putting other elements into another crystal's structure, and relaxing or resizing it with learned potentials"}, "ground_state": {"method": "r²SCAN", "program": "our DFT code", "energy_above_hull_meV_per_atom": 11, "magnetic_order": "ferromagnetic", "kind_of_order_is_decided_in_this_method": false}, "notes_on_the_results": {"notes": ["Within 1.5 eV of the Fermi level the density of states, per eV and atom and averaged over about 0.1 eV, is highest (1.01) at +1.20 eV. Within 1.5 eV of the Fermi level it is lowest (0.35) at +0.55 eV.", "The remaining notes are on the crystal's structure and ground state.", "The magnetic order is undecided, since the lowest states are too close to rank with confidence."]}, "run_times": {"this_property": ["Our DFT code, r²SCAN single point with density of states (26 atoms, 6×6×6 k-mesh, 11×11×11 k-mesh for the density of states, spin-polarised): 3.1 min on 16 vCPUs (Intel Xeon)."]}}